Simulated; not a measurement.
{"formula": "La2Ni2SbAs", "space_group": "P-6m2", "property": "Mössbauer parameters", "of": {"nucleus": "121Sb"}, "method": {"name": "r²SCAN", "program": "dft", "known_error": "In our tests its isomer shifts missed 16 measured ones by 0.5 mm/s on average, and its quadrupole couplings missed 83 measured ones of various elements, three of them Sb's, by 10% in the median."}, "notes": ["The parameters are for atoms at rest. Velocities are for the γ ray of 37.13 keV. The coupling is eQVzz, for the ground level's tabulated quadrupole moment Q of −543 mb (Stone, IAEA, INDC(NDS)-0833, 2021).", "The isomer shift is against InSb, from the density at the nucleus by a straight line that is fitted to the measured shifts of 16 sites. In our tests that line put InSb itself at +0.47 mm/s, and not at zero. How well it ranks similar crystals hasn't been tested.", "Spin–orbit coupling is left out, which can move the gradients at and beside Sb. In our tests it moved some heavy elements' by next to nothing, and Bi's in Bi₂Se₃ by over half."], "caution": "Some of these results are doubtful; see the notes after them.", "values": {"sites": {"Sb": {"isomer_shift_mm_per_s": 2.24, "quadrupole_coupling_mm_per_s": 0.35, "Vzz_1e21_V_per_m2": -0.81, "asymmetry": 0, "Vzz_axis": "along c"}}}, "structure": {"cell": {"a": 4.272, "c": 8.443}, "sites": [["La", "2g", 0, 0, 0.2369], ["Ni", "1c", "1/3", "2/3", 0], ["Ni", "1f", "2/3", "1/3", 0.5], ["Sb", "1d", "1/3", "2/3", 0.5], ["As", "1e", "2/3", "1/3", 0]], "relaxed_in": "r²SCAN", "starting_structure": "a calculated one from the Open Quantum Materials Database"}, "ground_state": {"method": "r²SCAN", "program": "dft", "energy_above_hull_meV_per_atom": 71, "magnetic_order": "none"}, "notes_on_the_results": {"notes": ["At Sb, a coarser mesh of k-points changes the quadrupole coupling by 0.04 mm/s.", "By Löwdin's projections, Sb's valence shell holds 1.50 s and 3.89 p electrons, of which the p orbital along the axis of Vzz holds 1.34 electrons, and the two across it 1.27 each on average. These counts move charge from anions to cations, so they compare only between sites with like neighbours, and to about 0.03 electron. In our tests an imbalance of under 0.2 electron followed the gradient poorly. In a few test crystals an s electron was worth about −19 mm/s of shift, and a p electron +1."]}, "run_times": {"this_property": ["r²SCAN single point with electric field gradients (6 atoms, 3,610 k-points): 24 s on 16 vCPUs (AMD EPYC).", "r²SCAN single point with electric field gradients (6 atoms, 1,800 k-points): 45 s on 4 vCPUs (AMD EPYC).", "r²SCAN single point (6 atoms, 864 k-points): 53 s on 4 vCPUs (Intel Xeon).", "Together these used 13 vCPU-minutes."]}}